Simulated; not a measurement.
{"formula": "Li2BaAsH", "space_group": "Cmcm", "property": "band gap", "method": {"name": "HSE06, without phonons or spin–orbit coupling, but for the values that name the coupling", "program": "dft", "known_error": "In our tests on 150 semiconductors to which it gave 1 to 4 eV, HSE06 missed the measured gap by 0.3 eV on average, and was up to about 1 eV too narrow in ionic ones."}, "notes": ["Coordinates of k are in the reciprocal axes of the conventional cell."], "values": {"band_gap_eV": 1.73, "gap_type": "direct", "valence_top_at": "zone-boundary point k = (0, 1, 0)", "conduction_bottom_at": "zone-boundary point k = (0, 1, 0)", "least_direct_gap_eV": 1.73, "band_gap_with_spin_orbit_eV": 1.69}, "structure": {"cell": {"a": 4.389, "b": 11.716, "c": 7.308}, "sites": [["Li", "8f", 0, 0.1675, 0.0635], ["Ba", "4c", 0, 0.4327, 0.25], ["As", "4c", 0, 0.7126, 0.25], ["H", "4a", 0, 0, 0]], "relaxed_in": "r²SCAN", "starting_structure": "a calculated one from the Alexandria database"}, "ground_state": {"method": "r²SCAN", "program": "dft", "energy_above_hull_meV_per_atom": 0, "band_gap_eV": 1.51, "magnetic_order": "none"}, "notes_on_the_results": {"notes": ["The gap with spin–orbit coupling is HSE06's, less the 0.04 eV that the coupling takes from the gap in r²SCAN on this structure."]}, "run_times": {"this_property": ["HSE06 single point with band energies (10 atoms, 48 k-points, bands at 1 k-point): 7 s on 16 vCPUs (AMD EPYC).", "r²SCAN+SOC single point with band energies (10 atoms, 48 k-points, with a search for the band edges over many further k-points): 13 s on 16 vCPUs (Intel Xeon).", "Together these used 5.3 vCPU-minutes.", "Of these, the runs added for a study of the band edges with spin–orbit coupling (methods run: r²SCAN+SOC) used 3.5 vCPU-minutes.", "A calculation may also rest on runs that weren't added for it."]}}